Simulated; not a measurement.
{"formula": "C10H6Cd2O10", "space_group": "C2/c", "property": "electric field gradients and quadrupole couplings", "method": {"name": "r²SCAN+rVV10", "program": "dft", "known_error": "In our tests on 74 crystals, 83 quadrupole couplings of various elements lay typically 10% from the measured ones, and within 25% four times in five, though small ones can be far off."}, "notes": ["The gradients are for atoms at rest. Vzz is the tensor's principal value of largest size. A coupling is the size of eQVzz/h, for the isotope's tabulated quadrupole moment Q (Stone, IAEA, INDC(NDS)-0833, 2021). A site's number counts its element's sites in the structure's order.", "Our tests had no ²H. Where water or a CH₃, NH₃ or NH₄ group turns, a measured coupling is an average, and can be far smaller.", "The remaining notes are on the crystal's structure and ground state.", "The gap in r²SCAN+rVV10 is typically 20 to 30% too narrow, by our tests."], "caution": "Some of these results are doubtful; see the notes after them.", "values": {"sites": {"Cd": {"Vzz_1e21_V_per_m2": 6.24, "asymmetry": 0.72}, "H1": {"Vzz_1e21_V_per_m2": 3.37, "asymmetry": 0.13, "isotope": "2H", "quadrupole_coupling_size_MHz": 0.233, "highest_NQR_line_MHz": 0.182}, "H2": {"Vzz_1e21_V_per_m2": 2.7, "asymmetry": 0.04, "isotope": "2H", "quadrupole_coupling_size_MHz": 0.187, "highest_NQR_line_MHz": 0.142}, "H3": {"Vzz_1e21_V_per_m2": 3.2, "asymmetry": 0.13, "isotope": "2H", "quadrupole_coupling_size_MHz": 0.221, "highest_NQR_line_MHz": 0.173}, "C1": {"Vzz_1e21_V_per_m2": 3.59, "asymmetry": 0.24}, "C2": {"Vzz_1e21_V_per_m2": 2.24, "asymmetry": 0.23}, "C3": {"Vzz_1e21_V_per_m2": 2.2, "asymmetry": 0.64}, "C4": {"Vzz_1e21_V_per_m2": 3.9, "asymmetry": 0.28}, "C5": {"Vzz_1e21_V_per_m2": 3.79, "asymmetry": 0.39}, "O1": {"Vzz_1e21_V_per_m2": -13.0, "asymmetry": 0.54, "Vzz_axis": "at 90° to its shortest bond (to C)", "isotope": "17O", "quadrupole_coupling_size_MHz": 8.05, "highest_NQR_line_MHz": 2.3}, "O2": {"Vzz_1e21_V_per_m2": -12.1, "asymmetry": 0.78, "Vzz_axis": "at 82° to the line to its nearest atom, an H", "isotope": "17O", "quadrupole_coupling_size_MHz": 7.48, "highest_NQR_line_MHz": 2.05}, "O3": {"Vzz_1e21_V_per_m2": -10.9, "asymmetry": 0.73, "Vzz_axis": "at 87° to its shortest bond (to C)", "isotope": "17O", "quadrupole_coupling_size_MHz": 6.77, "highest_NQR_line_MHz": 1.87}, "O4": {"Vzz_1e21_V_per_m2": -11.1, "asymmetry": 0.82, "Vzz_axis": "at 85° to its shortest bond (to C)", "isotope": "17O", "quadrupole_coupling_size_MHz": 6.87, "highest_NQR_line_MHz": 1.87}, "O5": {"Vzz_1e21_V_per_m2": -12.4, "asymmetry": 0.68, "Vzz_axis": "at 89° to its shortest bond (to C)", "isotope": "17O", "quadrupole_coupling_size_MHz": 7.7, "highest_NQR_line_MHz": 2.15}}}, "structure": {"cell": {"a": 15.631, "b": 10.52, "c": 7.307, "beta": 112.14}, "sites": [["Cd", "8f", 0.19, 0.0862, 0.4654], ["H", "8f", 0.0301, 0.1509, 0.1223], ["H", "8f", 0.0752, 0.3976, 0.232], ["H", "8f", 0.121, 0.1799, 0.1007], ["C", "8f", 0.0426, 0.487, 0.2414], ["C", "8f", 0.0426, 0.2836, 0.7396], ["C", "8f", 0.0857, 0.3988, 0.7308], ["C", "8f", 0.0899, 0.1592, 0.7396], ["C", "8f", 0.1733, 0.4035, 0.6942], ["O", "8f", 0.0713, 0.0992, 0.5803], ["O", "8f", 0.0911, 0.1878, 0.1973], ["O", "8f", 0.1447, 0.1218, 0.9064], ["O", "8f", 0.1964, 0.3105, 0.6122], ["O", "8f", 0.2206, 0.4951, 0.2334]], "relaxed_in": "r²SCAN+rVV10", "starting_structure": "a measured one from the Crystallography Open Database"}, "ground_state": {"method": "r²SCAN+rVV10", "program": "dft", "energy_above_hull_meV_per_atom": 136, "magnetic_order": "none"}, "notes_on_the_results": {"notes": ["By Löwdin's projections, O1's p orbital along the axis of Vzz holds 1.82 electrons, and the two across it 1.52 each on average; O2's p orbital along the axis of Vzz holds 1.92 electrons, and the two across it 1.59 each on average; O5's p orbital along the axis of Vzz holds 1.84 electrons, and the two across it 1.54 each on average. These counts move charge from anions to cations, so they compare only between sites with like neighbours, and to about 0.03 electron. In our tests such counts followed large changes of a gradient, but not always those of about 10%.", "Where the asymmetry is near 1, Vzz's sign and axis say little."]}, "run_times": {"this_property": ["r²SCAN+rVV10 single point with electric field gradients (56 atoms, 75 k-points): 22 s on 16 vCPUs (AMD EPYC).", "r²SCAN+rVV10 single point (56 atoms, 75 k-points): 34 s on 16 vCPUs (AMD EPYC).", "Together these used 15 vCPU-minutes."]}}